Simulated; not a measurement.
{"formula": "K2NiSb2", "space_group": "Cmcm", "property": "effective masses", "method": {"name": "r²SCAN+rVV10 without spin–orbit coupling or phonons, as the bare bands' conductivity masses, averaged over each edge's carriers at 300 K", "program": "The DFT code and BoltzTraP2 26.3.1"}, "notes": ["A carrier's mass is the harmonic mean over directions.", "The distance to the next band is the least at one k-point, among the states within 0.1 eV of the edge.", "Values are capped at 50 mₑ. A heavier mass is only rough, and the interpolation's noise can make it far too light.", "Coordinates of k are in the reciprocal axes of the conventional cell.", "The remaining notes are on the crystal's structure and ground state.", "Without spin–orbit coupling, a narrow gap in r²SCAN+rVV10 of a compound of Sb, Te, Hg or Tl can be too wide as well as too narrow."], "caution": "Some of these results are doubtful; see the notes after them.", "values": {"electron_mass_mₑ": 0.2, "electron_masses_by_direction_mₑ": {"along a": 0.074, "along c": 0.88, "along b": 25}, "electron_density_of_states_mass_mₑ": 1.2, "effective_density_of_conduction_states_at_300_K_per_cm3": 3.4e+19, "conduction_bottom_at": "near k = (0.49, 0, 0)", "distance_to_the_next_conduction_band_eV": 0.25, "hole_mass_mₑ": 3.2, "hole_masses_by_direction_mₑ": {"along c": 1.1, "along b": "over 50", "along a": "over 50"}, "hole_density_of_states_mass_mₑ": 8.9, "effective_density_of_valence_states_at_300_K_per_cm3": 6.7e+20, "valence_top_at": "near k = (0.49, 0, 0)", "distance_to_the_next_valence_band_eV": 0.34}, "structure": {"cell": {"a": 7.091, "b": 13.982, "c": 6.12}, "sites": [["K", "4c", 0, 0.1979, 0.25], ["K", "4c", 0, 0.6064, 0.25], ["Ni", "4a", 0, 0, 0], ["Sb", "8g", 0.1978, 0.8982, 0.25]], "relaxed_in": "r²SCAN+rVV10", "starting_structure": "a calculated one from the Alexandria database"}, "ground_state": {"method": "r²SCAN+rVV10", "program": "dft", "energy_above_hull_meV_per_atom": 34, "magnetic_order": "none"}, "notes_on_the_results": {"notes": ["Holes, whose edge lies at a point near k = (0.49, 0, 0): 1.12 mₑ along c, 60 along b and 74 along a, with a harmonic mean of 3.25. Their density-of-states mass, with all bands and valleys, is 8.92 mₑ. At the edge's own wavevector, the next band lies 0.62 eV lower. Among the states within 0.1 eV of the edge, that vertical distance falls to about 0.34 eV.", "HSE06 puts the valence top at zone-boundary point k = (0.5, 0.5, 0.5), so the holes' masses may differ from these.", "The gap of these bands, 0.19 eV, is well under HSE06's with spin–orbit coupling, 1.11, but HSE06 can overstate the gaps of such compounds, so either may be the nearer."], "on_the_method": {"known_error": "We have no test on bands as narrow as its holes', whose masses depend strongly on the functional, and whose real carriers often hop as small polarons."}}, "run_times": {"this_property": ["r²SCAN+rVV10 single point with band energies, 6 runs (10 atoms, 96 k-points): from 7 s (bands at 249 k-points) to 19 s (bands at 252 k-points) on 16 vCPUs, summing to 74 s.", "r²SCAN+rVV10 single point with band energies (10 atoms, 96 k-points, bands at 1 k-point): 24 s on 4 vCPUs (Intel Xeon).", "BoltzTraP2, band interpolation and Boltzmann transport (10 atoms, 6 bands, 734 irreducible k-points): 16 s on 4 vCPUs (AMD EPYC).", "Together these used 22 vCPU-minutes."]}}